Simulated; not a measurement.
{"formula": "SrNi4As3", "space_group": "P4/mmm", "property": "orbital make-up of the electronic states", "method": {"name": "r²SCAN, with Löwdin's projections of the states", "program": "our DFT code", "known_error": "In our tests on 61 crystals, our DFT code and VASP agreed within 0.05 eV on a centre and 1 point on a share nine times in ten, but another choice of orbitals often changes a share by 10 to 60% of itself, and typically moves a centre by 0.1 eV, or by 0.3 for an early metal's d and 0.7 for a metal's p."}, "notes": ["Our DFT code projects the states on free atoms' orbitals, made orthogonal by Löwdin's method, and our own script averages over energy, so counts and shares are approximate.", "A shell's centre is the mean energy of the middle 80% of its filled states, over all its element's atoms, and its marks are the means around their 10% and 90% points. Its count includes its share of the bonds, so a formally empty shell has one too.", "Energies are from the Fermi level, and states are counted down to −12 eV, or −17 for As 4s and As 4p. A shell may have gaps between its marks, so its centre is a mean and needn't be a level. Weight in a distant band can pull a mark far out, and the centre too.", "Densities of states are of both spins, and are converged to about 5%, except beside narrow peaks and in dips. Those at the Fermi level are averaged over about 0.1 eV, so beside a steep edge they take in its tail.", "The rest of the states lies in shells that aren't named, such as most elements' outer s, or in no orbital, as between the atoms. Most metals' empty p shells aren't projected on, so their neighbours' counts and shares take in part of that weight.", "The empty d shell of Sr is projected on for the shares, and not for the counts.", "The d shell of Sr is wide enough to take in part of the neighbours' states, so its weight at the Fermi level can be too high."], "structure": {"cell": {"a": 3.886, "c": 8.797}, "sites": [["Sr", "1a", 0, 0, 0], ["Ni", "4i", 0, 0.5, 0.3471], ["As", "1b", 0, 0, 0.5], ["As", "2h", 0.5, 0.5, 0.2018]], "relaxed_in": "r²SCAN", "starting_structure": "a calculated one from the Alexandria database"}, "values": {"filled_shells": {"Ni 3d": {"electrons_per_atom": 8.9, "centre_eV": -2.15, "lower_mark_eV": -4.0, "upper_mark_eV": -0.8}, "As 4s": {"electrons_per_atom": 1.7, "centre_eV": -11.94, "lower_mark_eV": -13.1, "upper_mark_eV": -7.6}, "As 4p": {"electrons_per_atom": 4.0, "centre_eV": -4.19, "lower_mark_eV": -6.2, "upper_mark_eV": -1.1}}, "states_at_the_fermi_level_per_eV_per_atom": 0.66, "mean_states_per_eV_per_atom_in_ranges_from_the_fermi_level": {"−1.5 to 0 eV": 0.91, "−0.3 to 0 eV": 0.75, "0 to 0.3 eV": 0.65, "0 to 1.5 eV": 0.49}, "shares_at_the_fermi_level_percent": {"Ni 3d": 60, "As 4p": 27, "Sr 4d": 4, "As 4s": 2, "the rest": 6}, "states_at_the_fermi_level_per_eV_per_atom_of_its_element": {"Sr 4d": 0.24, "Ni 3d": 0.79, "As 4s": 0.041, "As 4p": 0.48}}, "ground_state": {"method": "r²SCAN", "program": "our DFT code", "energy_above_hull_meV_per_atom": 52, "magnetic_order": "none"}, "notes_on_the_results": {"notes": ["Within 1.5 eV of the Fermi level the density of states, per eV and atom and averaged over about 0.1 eV, is highest (2.58) at the lower end of that range. Within 1.5 eV of the Fermi level it is lowest (0.32) at the upper end of that range."]}, "run_times": {"this_property": ["Our DFT code, r²SCAN single point with density of states, 2 runs (8 atoms, 324 k-points, 2,312-point k-mesh for the density of states): 15 s each on 16 vCPUs (AMD EPYC).", "Of these, the runs added for the analysis of the shells (methods run: r²SCAN) used 4.0 vCPU-minutes.", "Of these, the runs added for the analysis of the Fermi level (methods run: r²SCAN) used 4.0 vCPU-minutes.", "A calculation may also rest on runs that weren't added for it."]}}